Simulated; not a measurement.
{"property": "XPS core-level shifts at a defect", "host": "α-quartz SiO₂", "formula": "SiO2", "space_group": "P3_221", "defect": "S on a site of O next to Zr on a site of Si", "symbol": "S_O–Zr_Si(+2)", "charge": 2, "series": ["Core-level shifts of S in α-quartz SiO₂", "Core-level shifts of Zr in α-quartz SiO₂", "Core-level shifts of the host's atoms around a guest on a site of O next to Zr on a site of Si in α-quartz SiO₂"], "method": "Every value is calculated by DFT, and not measured, in the plane-wave PAW program VASP 6.6.1. The cell has 144 sites, on a lattice from r²SCAN in our DFT code, with one mean-value k-point, a cutoff of 410 eV and the PAW files O, S_GW, Si_GW and Zr_sv. The start is the lowest state of this charge in an earlier search of many sites, shapes and spins, in r²SCAN and HSE06. Its relaxation is in the meta-GGA r²SCAN, as a closed shell. That state's bonds, charges and core levels are used to choose at most three atoms, within 5.5 Å of the defect. On that structure, r²SCAN, the screened hybrid HSE06 and the GGA PBEsol give each one's binding energy as the difference of two total energies (ΔSCF), without and with a whole core hole. Its electron leaves the cell, the valence electrons relax, and the atoms and the other core electrons are held. The hole has no spin, and there is no spin–orbit coupling. Such an energy holds a constant of the PAW file, so only its shift is given, from a reference in the same supercell. Our own code aligns each cell with the perfect one by its far atoms' core levels, and takes out the potential of a charged defect's images, as Kumagai and Oba's point charges (Phys. Rev. B 89, 195205) in the crystal's calculated static permittivity. Bader charges are from critic2, with the smooth valence density summed in the whole density's basins, so they can differ from all-electron ones. The warm-ups start from neutral atoms' density, which in a charged cell draws a harmless warning from VASP's mixer (BRMIX).", "definitions": "A positive shift is to a higher binding energy. It's that between two peaks of one sample, with one Fermi level, in the limit of few defects. A defect that moves the Fermi level also moves all the peaks together, which isn't counted. A charged defect's own potential is counted, with no screening by free carriers or by a nearby defect of the other sign. The initial-state part is from the Kohn–Sham core level in the ground state, and the screening part is the rest, which is negative where the electrons screen the hole better than at the reference. The final state is the one that an SCF with a closed shell reached, and there are no satellites, widths or intensities. Few atoms lie beside a dilute defect, so a shift doesn't show that its peak could be seen. A small v is a vacancy.", "lab_check": "This method missed its lab check, whose mark was a mean miss of 25%. On 36 shifts of a host's atom with one or two known bonds changed, r²SCAN's mean miss was 0.63 eV, or 56% of the measured shifts' mean size (59% in HSE06 and 52% in PBEsol). Of the 34 that were measured at 0.3 eV or more, it gave 33 the right sign and 1 almost no shift, but it gave the smaller shift of Si–H in silicon the wrong sign. All are lines of O, C, Si, Ge or As, so no metal's line was checked, and none was measured at a lone defect in a bulk crystal. They are of the same bond at a surface, at an interface or in a film, where its strain, screening and charge differ. Our shift was too large in 13 of the 14 where our defect was charged (mostly O–H), and too small in 15 of the 22 where it was neutral. On 6 shifts between two forms of a guest, mostly in heavily doped or implanted samples, r²SCAN's mean miss was 2.55 eV (89%), with every sign right. Most of that miss is from two shifts in SiO₂ between forms of opposite charge, which it made about 2.5 times too large.", "known_error": "In our tests in r²SCAN, a cell about twice as large moved 35 shifts at 16 charged defects by a mean 0.02 eV (1.5% of their mean size) and at most 0.08, and 12 shifts at 6 neutral ones by a mean 0.04 eV (6%) and at most 0.15, at a deep defect in silicon. A cutoff of 600 eV with harder PAW files for the light elements moved 20 shifts by a mean 0.01 eV (0.7%). Like atoms' core levels in the perfect cells differ by up to 0.04 eV, and mostly by under 0.01, so a shift of under 0.1 eV means little. Searching 61 defects again, with three times the random moves, found a lower state at 7 of their 183 stable charges (4%).", "notes": ["In our tests on a few gas molecules, the frozen core of this PAW file for S made S 2p shifts about 6% larger than all-electron ΔSCF's in PySCF."], "lines": [{"line": "S 2p", "atom": "S1", "which": "the defect's own S", "neighbours_in_r²SCAN": "1 O at 1.78 Å, 1 Si at 2.15 Å and 1 Zr at 3.02 Å", "Bader_charge_in_r²SCAN_e": -0.13, "against": "the line of S_O(0) in the same crystal", "note": "With the hole the lowest empty level lies only 0.09 eV in PBEsol above the highest filled one, at this k-point. So some charge may have fallen towards that hole, or another final state may lie close by, and this shift is less sure.", "shift_eV": {"r²SCAN": 3.6, "HSE06": 3.79, "PBEsol": 3.43}, "agreement_between_methods": "The three methods agree on the sign. They span 0.36 eV, or 10% of their mean size.", "parts_in_r²SCAN_eV": {"initial_state": 3.66, "screening": -0.06}, "alignment_and_images_included_in_r²SCAN_eV": 1.48, "reference_sites_in_r²SCAN": [{"neighbours": "2 Si at 2.07 to 2.08 Å", "Bader_charge_e": -1.39}]}, {"line": "Zr 3d", "atom": "Zr2", "which": "the defect's own Zr", "neighbours_in_r²SCAN": "6 O at 1.89 to 2.49 Å and 1 S at 3.02 Å", "Bader_charge_in_r²SCAN_e": 2.64, "against": "the line of Zr_Si(0) in the same crystal", "shift_eV": {"r²SCAN": 2.86, "HSE06": 2.96, "PBEsol": 2.7}, "agreement_between_methods": "The three methods agree on the sign. They span 0.26 eV, or 9% of their mean size.", "parts_in_r²SCAN_eV": {"initial_state": 3.26, "screening": -0.4}, "alignment_and_images_included_in_r²SCAN_eV": 1.46, "reference_sites_in_r²SCAN": [{"neighbours": "4 O at 1.93 to 1.94 Å", "Bader_charge_e": 2.63}]}, {"line": "O 1s", "atom": "O3", "which": "the O whose bonds the defect changes most, or one of several such, which is on or near a site of its own, 1.6 Å from the nearest part of the defect", "neighbours_in_r²SCAN": "1 Si at 1.71 Å, 1 S at 1.78 Å and 1 Zr at 2.15 Å", "Bader_charge_in_r²SCAN_e": -1.32, "against": "the line of O in the perfect crystal", "shift_eV": {"r²SCAN": 2.98, "HSE06": 3.05, "PBEsol": 2.92}, "agreement_between_methods": "The three methods agree on the sign. They span 0.13 eV, or 4% of their mean size.", "parts_in_r²SCAN_eV": {"initial_state": 4.03, "screening": -1.05}, "alignment_and_images_included_in_r²SCAN_eV": 1.54, "reference_sites_in_r²SCAN": [{"neighbours": "2 Si at 1.61 to 1.62 Å", "Bader_charge_e": -1.62}]}], "structure_in_r²SCAN": {"shape": "One S lies between the sites, with 1 O at 1.78 Å, 1 Si at 2.15 Å and 1 Zr at 3.02 Å. One Zr lies between the sites, with 6 O at 1.89 to 2.49 Å and 1 S at 3.02 Å. A 4-fold site of Si is empty, 1.44 Å from the S and 1.72 Å from the Zr. A 2-fold site of O is empty, 1.03 Å from the S and 3.30 Å from the Zr. The two empty sites are 1.62 Å apart. Those two atoms are 3.02 Å apart.", "largest_force_eV_per_Å": 0.03, "triplet_above_the_closed_shell_at_this_structure_and_k_point_eV": 2.37, "nearest_and_most_shifted_atoms": {"columns": "atom, x, y and z (Å from the defect's middle), Bader charge (e), and initial-state shift (eV; O 1s, S 2p, Si 2p and Zr 3d) from its own site in the perfect crystal, or for one of the defect's own atoms from its reference", "rows": ["S1 -1.002 -0.508 0.094 -0.13 +3.66", "Zr2 1.342 1.010 -1.062 +2.64 +3.26", "O3 -0.734 1.144 -0.510 -1.32 +4.03", "O4 2.079 0.381 0.557 -1.38 +1.80", "Si5 -2.443 -0.088 1.628 +3.11 +1.40", "O6 0.897 -0.689 -1.849 -1.39 +1.64", "O7 3.017 0.773 -2.521 -1.59 +3.02", "O8 2.823 2.807 -1.188 -1.60 +2.93", "O9 -0.025 2.513 -2.507 -1.61 +3.11", "O10 -1.958 0.760 2.883 -1.61 +1.49", "O11 -2.921 -1.545 2.115 -1.60 +1.57", "O12 -3.538 0.697 0.762 -1.60 +1.27", "Si13 4.051 1.930 -1.905 +3.21 +2.30", "Si14 -1.461 1.996 -1.805 +3.21 +2.51", "O15 -2.621 -2.988 -0.826 -1.62 +1.02", "Si16 1.534 -2.166 -2.153 +3.22 +1.36", "Si17 0.367 3.841 -3.529 +3.23 +1.96", "O18 -2.302 3.206 -1.231 -1.60 +1.95"]}, "references": {"S_O(0)": "One S lies 0.62 Å from a 2-fold site of O, with 2 Si at 2.07 to 2.08 Å.", "Zr_Si(0)": "One Zr lies on a 4-fold site of Si, with 4 O at 1.93 to 1.94 Å."}, "primitive_cell_Å": ["4.9192 0.0000 0.0000", "-2.4596 4.2602 0.0000", "0.0000 0.0000 5.4160"], "supercell_matrix": [[-2, 1, 0], [-2, -3, 0], [2, 1, 2]], "nearest_image_Å": 13}, "run_times": ["r²SCAN relaxation in VASP, with core levels and a triplet's single point, 3 runs (144 atoms): 563 to 1,384 s each on 16 vCPUs (AMD EPYC, Intel Xeon).", "r²SCAN relaxation of the perfect cell in VASP, with core levels and Bader charges (144 atoms): 271 s on 16 vCPUs (Intel Xeon).", "r²SCAN single point in VASP, and its Bader charges in critic2, 4 runs (144 atoms): 183 to 197 s each on 16 vCPUs (AMD EPYC, Intel Xeon).", "r²SCAN single points without a core hole and with each, in VASP, from a semilocal warm-up, 4 runs (144 atoms): 248 to 666 s each on 16 vCPUs (AMD EPYC).", "HSE06 single point without a core hole, in VASP, from a semilocal warm-up, 4 runs (144 atoms): 608 to 883 s each on 16 vCPUs (AMD EPYC, Intel Xeon).", "HSE06 single point with a core hole, in VASP, from a semilocal warm-up, 6 runs (144 atoms): 463 to 1,086 s each on 16 vCPUs (AMD EPYC, Intel Xeon).", "PBEsol single points without a core hole and with each, in VASP, from a semilocal warm-up, 4 runs (144 atoms): 157 to 646 s each on 16 vCPUs (AMD EPYC, Intel Xeon).", "PBEsol single point without a core hole, in VASP, from a semilocal warm-up (144 atoms): 74 s on 16 vCPUs (Intel Xeon)."]}